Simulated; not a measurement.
{"formula": "Mg2Rh5AlB2", "space_group": "P4/mbm", "property": "plasma frequency and Fermi velocity", "method": {"name": "r²SCAN", "program": "The DFT code and BoltzTraP2 26.3.1", "known_error": "In our tests on 28 metals, its plasma frequencies missed the measured ones by 13% in the median and were mostly too high, most of all in the magnets Fe and FeSn, at 1.7 and 2.6 times the measured."}, "notes": ["BoltzTraP2 interpolated the bands from 576 irreducible k-points. The sums over the Fermi surface are at 300 K, without spin–orbit coupling. The plasma frequency is Drude's, unscreened. All electrons are taken to have one mean free path λ, which isn't calculated. Correlations that make electrons heavier are left out."], "values": {"plasma_frequency_eV": 4.23, "rms_fermi_velocity_1e5_m_per_s": 5.89, "resistivity_times_mean_free_path_1e-16_ohm_m2": 16.8, "lowest_plasma_frequency_eV": 3.36, "highest_plasma_frequency_eV": 5.58, "resistivity_times_mean_free_path_along_best_axis_1e-16_ohm_m2": 9.61, "resistivity_times_mean_free_path_along_worst_axis_1e-16_ohm_m2": 26.8}, "structure": {"cell": {"a": 9.324, "c": 2.907}, "sites": [["Mg", "4g", 0.1762, 0.6762, 0], ["Rh", "2c", 0, 0.5, 0.5], ["Rh", "8j", 0.0708, 0.2149, 0.5], ["Al", "2a", 0, 0, 0], ["B", "4g", 0.3739, 0.8739, 0]], "relaxed_in": "r²SCAN", "starting_structure": "a calculated one from the Materials Cloud three-dimensional crystals database, as copied in the data set Massive Atomic Diversity"}, "ground_state": {"method": "r²SCAN", "program": "dft", "energy_above_hull_meV_per_atom": 0, "magnetic_order": "none"}, "notes_on_the_results": {"notes": ["The plasma frequency is 3.36 eV in the ab plane and 5.58 along c, with a root mean square of 4.23. On their own k-mesh, these sums have 0.25 states per eV and atom at the Fermi level.", "The resistivity times λ is 26.8 × 10⁻¹⁶ Ω m² in the ab plane and 9.61 along c, with a harmonic mean of 16.8."]}, "run_times": {"this_property": ["r²SCAN single point with band energies, 7 runs (20 atoms, 162 k-points): from 9 s (bands at 45 k-points) to 30 s (bands at 320 k-points) on 16 vCPUs (AMD EPYC), summing to 2.6 min.", "BoltzTraP2, band interpolation and Boltzmann transport, 4 runs (20 atoms): from 3 s (12 bands, 45 irreducible k-points) to 5 s (13 bands, 576 irreducible k-points) on 4 vCPUs (AMD EPYC), summing to 14 s.", "Together these used 42 vCPU-minutes."]}}